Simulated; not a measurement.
{"material": "ScRu on Si(001)", "family": "metallic compounds on silicon and germanium", "design": {"semiconductor": "Si", "face": "(001)", "contact": "ScRu"}, "name": "ScRu on Si(001)", "semiconductor": "Si", "semiconductor_face": "(001)", "contact": "ScRu", "contact_structure": "relaxed from COD 1523180", "contact_space_group": "Pm-3m", "spin": "none, so any magnetic order is left out", "terminating_element": null, "segregated_element": null, "method": "Periodic cells of alternating semiconductor and contact, each with two interfaces and its own orientation of the contact, which takes the strain. The learned potential PET-MAD chose each cell's endings and arrangement. Our DFT code then relaxed all but the semiconductor's middle in r²SCAN (PAW, 480 eV). A barrier joins r²SCAN's Fermi level to the bulk's HSE06 band edges through the electrostatic potential in that middle, with spin–orbit coupling in the valence edge. It and the interface energy are means of the cell's two interfaces. The interface energy is against the bulk semiconductor and the strained contact, whose strain energy is the learned potential's, at the chemical potentials given, and against the pure element for any added atoms. A relaxation has settled once its forces are under 0.12 eV/Å and the next step promises under 0.03 eV, or once they are under 0.35 eV/Å and two steps have gained under 0.03 eV.", "check_against_measurements": {"summary": "This method failed its comparison with measurements on such contacts. Against published barriers of 12 compound contacts on Si and Ge, half of them sputtered nitrides and most with one reading, it was 0.30 eV off (root mean square). The difference between two contacts was 0.36 eV off, which is worse than the 0.26 eV of predicting none, and had the right sign in only 7 of 18 pairs that differ by 0.2 eV or more. Three of the nitrides, including the worst miss, had an amorphous layer at the interface, which the calculation lacks, but it fails without them too. SiGe and interface energies are unchecked. So these values are this method's, and aren't known to be a real contact's.", "properties": {}}, "notes": ["every interface is clean and at 0 K; the search lets the outer 3 to 4 Å of each crystal mix, which for a reactive metal can take up most or all of the contact, as that may be only 11 Å thick", "the search is short and can miss the lowest arrangement, and the barriers have no image lowering or band bending", "the k-mesh is shifted to leave out the zone's centre, so states at a band's very edge aren't sampled; a negative barrier means that the Fermi level lies in the band, and its size is rough", "VASP supplied the band edges' small steps from the k-mesh to the true extrema, and the spin–orbit shift"], "caution": "Some of these results are doubtful; see the notes after them.", "electron_barrier_eV": 0.26, "hole_barrier_eV": 0.86, "hse06_band_gap_eV": 1.12, "interface_energy_J_per_m2": -0.49, "values_are": "means over the cells", "cells_without_a_result": 0, "barrier_standard_error_eV": 0.1, "barrier_standard_error_is": "from the 0.14 eV by which such a contact's cells usually scatter", "chemical_potentials_against_the_elements_eV": {"Si": 0.0, "Sc": -0.58, "Ru": -0.58}, "cells": [{"contact_face": "(110)", "contact_strains_percent": [6.0, -3.2], "area_angstrom2": 74.0, "formula": "Ru23Sc31Si94", "electron_barrier_eV": 0.17, "hole_barrier_eV": 0.95, "interface_energy_J_per_m2": -0.61, "rough_electron_barriers_at_the_semiconductors_upper_and_lower_faces_from_the_field_in_its_middle_eV": [0.07, 0.27], "k_mesh": [6, 2, 1], "largest_force_eV_per_angstrom": 0.097, "relaxation_settled": true, "thickest_mixed_layer_angstrom": 3.1, "contact_atoms": 54, "contact_atoms_over_3.6_angstrom_from_the_semiconductors": 20, "structure_from_the_learned_potential": {"lattice_angstrom": [[3.846, 3.846, 0.0], [-11.539, 7.693, 0.0], [-6.779, 2.572, 37.281]], "species": ["Sc", "Sc", "Ru", "Sc", "Ru", "Sc", "Ru", "Sc", "Ru", "Ru", "Si", "Si", "Sc", "Si", "Sc", "Sc", "Ru", "Ru", "Si", "Sc", "Ru", "Si", "Si", "Sc", "Si", "Sc", "Si", "Si", "Si", "Si", "Si", "Si", "Si", "Si", "Si", "Si", "Si", "Si", "Si", "Si", "Si", "Si", "Si", "Si", "Si", "Si", "Si", "Si", "Si", "Si", "Si", "Si", "Si", "Si", "Si", "Si", "Si", "Si", "Si", "Si", "Si", "Si", "Si", "Si", "Si", "Si", "Si", "Si", "Si", "Si", "Si", "Si", "Si", "Si", "Si", "Si", "Si", "Si", "Si", "Si", "Si", "Si", "Si", "Si", "Si", "Si", "Si", "Si", "Si", "Si", "Si", "Si", "Si", "Si", "Si", "Si", "Si", "Si", "Si", "Si", "Si", "Si", "Si", "Si", "Si", "Si", "Si", "Si", "Si", "Sc", "Sc", "Sc", "Sc", "Sc", "Si", "Si", "Si", "Si", "Ru", "Ru", "Ru", "Ru", "Sc", "Ru", "Sc", "Sc", "Sc", "Sc", "Ru", "Ru", "Ru", "Ru", "Ru", "Sc", "Sc", "Sc", "Sc", "Sc", "Ru", "Ru", "Ru", "Ru", "Ru", "Sc", "Sc", "Sc", "Sc", "Sc"], "cartesian_positions_angstrom": [[1.731, 3.797, -16.662], [-1.259, 4.479, -16.574], [-0.184, 1.851, -16.54], [-7.538, 6.005, -16.438], [-8.722, 8.722, -16.494], [-6.789, 10.71, -16.444], [-5.685, 7.98, -16.383], [-4.412, 5.175, -16.249], [-2.528, 7.155, -16.099], [-3.216, 2.571, -16.211], [1.354, 1.827, -14.791], [-4.304, 7.615, -14.599], [-7.429, 8.504, -14.352], [-2.44, 4.23, -14.212], [-1.412, 1.615, -14.217], [-0.834, 6.496, -14.001], [0.073, 3.84, -14.101], [-8.879, 6.134, -13.902], [-10.809, 7.458, -13.51], [-6.272, 5.551, -13.423], [-3.714, 5.926, -12.85], [-5.255, 8.098, -12.421], [0.98, 4.779, -12.104], [1.552, 2.048, -12.13], [-7.703, 7.496, -11.812], [-1.625, 3.716, -11.643], [-4.574, 4.041, -11.532], [3.368, 3.983, -11.467], [-3.109, 7.698, -11.256], [-7.753, 9.531, -10.356], [0.003, 5.929, -10.315], [-3.77, 5.789, -10.185], [-7.632, 5.808, -10.183], [-0.091, 1.963, -10.066], [-5.807, 9.604, -8.943], [-9.612, 9.578, -8.858], [-1.854, 5.697, -8.838], [-5.718, 5.85, -8.811], [-2.011, 1.971, -8.783], [-1.895, 7.701, -7.528], [-9.632, 7.655, -7.516], [1.901, 3.831, -7.503], [-5.76, 7.747, -7.467], [-1.908, 3.848, -7.406], [3.836, 3.847, -6.141], [-3.82, 7.703, -6.134], [-7.702, 7.69, -6.133], [0.019, 3.837, -6.097], [-3.859, 3.852, -6.109], [0.0, 1.923, -4.76], [-7.693, 5.77, -4.76], [-7.693, 9.616, -4.76], [0.0, 5.77, -4.76], [-3.846, 5.77, -4.76], [-5.77, 9.616, -3.4], [-1.923, 5.77, -3.4], [-5.77, 5.77, -3.4], [1.923, 1.923, -3.4], [-1.923, 1.923, -3.4], [-9.616, 7.693, -2.04], [-1.923, 7.693, -2.04], [-5.77, 7.693, -2.04], [1.923, 3.846, -2.04], [-1.923, 3.846, -2.04], [-3.846, 7.693, -0.68], [0.0, 3.846, -0.68], [-3.846, 3.846, -0.68], [-7.693, 7.693, -0.68], [3.846, 3.846, -0.68], [-7.693, 5.77, 0.68], [0.0, 5.77, 0.68], [-3.846, 5.77, 0.68], [-7.693, 9.616, 0.68], [0.0, 1.923, 0.68], [-1.923, 5.77, 2.04], [1.923, 1.923, 2.04], [-1.923, 1.923, 2.04], [-5.77, 5.77, 2.04], [-5.77, 9.616, 2.04], [-1.923, 7.693, 3.4], [1.923, 3.846, 3.4], [-1.923, 3.846, 3.4], [-5.77, 7.693, 3.4], [-9.616, 7.693, 3.4], [0.0, 3.846, 4.76], [-7.693, 7.693, 4.76], [3.846, 3.846, 4.76], [-3.846, 3.846, 4.76], [-3.846, 7.693, 4.76], [-0.032, 5.781, 6.128], [-7.672, 9.607, 6.112], [-0.002, 1.926, 6.098], [-3.863, 5.76, 6.134], [-7.67, 5.772, 6.137], [-1.925, 1.951, 7.43], [-9.607, 9.628, 7.423], [-5.756, 9.542, 7.478], [-1.958, 5.805, 7.503], [-5.766, 5.737, 7.53], [-9.607, 7.684, 8.733], [1.918, 3.869, 8.771], [-1.925, 3.85, 8.831], [-5.623, 7.646, 8.924], [-2.062, 7.688, 8.958], [0.021, 0.149, 10.08], [-7.715, 7.69, 10.079], [0.04, 3.975, 10.154], [-3.872, 3.834, 10.138], [-3.836, 7.747, 10.594], [-5.978, 9.62, 11.033], [-9.503, 9.714, 11.25], [-1.792, 2.01, 11.37], [-5.55, 5.835, 11.716], [-1.969, 5.72, 11.742], [-11.388, 7.716, 12.378], [-7.884, 7.414, 12.355], [-3.816, 3.734, 12.408], [0.333, 3.918, 12.445], [-9.647, 7.425, 13.915], [-0.315, 5.494, 13.971], [-3.545, 5.828, 13.945], [2.439, 4.253, 14.005], [-4.628, 8.56, 13.957], [-6.558, 6.68, 14.068], [-2.119, 3.382, 14.317], [-7.726, 9.411, 14.23], [0.688, 2.148, 14.344], [-5.529, 3.987, 14.348], [-0.809, 2.738, 16.459], [-9.295, 9.694, 16.428], [-3.86, 3.625, 16.369], [-3.172, 8.284, 16.327], [-6.178, 9.003, 16.287], [1.064, 4.71, 16.429], [-11.239, 7.743, 16.518], [-1.966, 5.562, 16.445], [-5.01, 6.339, 16.356], [-8.135, 7.085, 16.356], [2.639, 4.319, 18.726], [-9.686, 7.455, 18.704], [-0.448, 5.108, 18.649], [-3.496, 5.944, 18.583], [-6.592, 6.716, 18.526], [0.718, 2.383, 18.719], [-7.748, 9.379, 18.681], [-2.367, 3.198, 18.571], [-5.433, 4.003, 18.535], [-4.71, 8.667, 18.52]]}, "structure_relaxed_in_r2scan": {"lattice_angstrom": [[3.846, 3.846, 0.0], [-11.539, 7.693, 0.0], [-6.75, 2.592, 37.296]], "species": ["Sc", "Sc", "Ru", "Sc", "Ru", "Sc", "Ru", "Sc", "Ru", "Ru", "Si", "Si", "Sc", "Si", "Sc", "Sc", "Ru", "Ru", "Si", "Sc", "Ru", "Si", "Si", "Sc", "Si", "Sc", "Si", "Si", "Si", "Si", "Si", "Si", "Si", "Si", "Si", "Si", "Si", "Si", "Si", "Si", "Si", "Si", "Si", "Si", "Si", "Si", "Si", "Si", "Si", "Si", "Si", "Si", "Si", "Si", "Si", "Si", "Si", "Si", "Si", "Si", "Si", "Si", "Si", "Si", "Si", "Si", "Si", "Si", "Si", "Si", "Si", "Si", "Si", "Si", "Si", "Si", "Si", "Si", "Si", "Si", "Si", "Si", "Si", "Si", "Si", "Si", "Si", "Si", "Si", "Si", "Si", "Si", "Si", "Si", "Si", "Si", "Si", "Si", "Si", "Si", "Si", "Si", "Si", "Si", "Si", "Si", "Si", "Si", "Si", "Sc", "Sc", "Sc", "Sc", "Sc", "Si", "Si", "Si", "Si", "Ru", "Ru", "Ru", "Ru", "Sc", "Ru", "Sc", "Sc", "Sc", "Sc", "Ru", "Ru", "Ru", "Ru", "Ru", "Sc", "Sc", "Sc", "Sc", "Sc", "Ru", "Ru", "Ru", "Ru", "Ru", "Sc", "Sc", "Sc", "Sc", "Sc"], "cartesian_positions_angstrom": [[1.718, 3.786, -16.623], [-1.285, 4.459, -16.557], [-0.181, 1.816, -16.484], [-7.566, 5.966, -16.4], [-8.758, 8.675, -16.456], [-6.802, 10.635, -16.45], [-5.722, 7.932, -16.374], [-4.438, 5.178, -16.264], [-2.53, 7.167, -16.1], [-3.246, 2.581, -16.253], [1.383, 1.86, -14.711], [-4.35, 7.572, -14.589], [-7.457, 8.485, -14.32], [-2.475, 4.272, -14.173], [-1.46, 1.68, -14.208], [-0.824, 6.488, -13.988], [0.085, 3.87, -14.111], [-8.959, 6.095, -13.932], [-10.864, 7.498, -13.582], [-6.32, 5.484, -13.452], [-3.717, 5.963, -12.781], [-5.283, 8.058, -12.422], [0.979, 4.71, -12.089], [1.596, 1.96, -12.072], [-7.687, 7.484, -11.784], [-1.666, 3.729, -11.653], [-4.635, 4.074, -11.541], [3.358, 3.97, -11.502], [-3.116, 7.698, -11.208], [-7.703, 9.513, -10.363], [-0.015, 5.939, -10.363], [-3.768, 5.768, -10.163], [-7.628, 5.812, -10.15], [-0.101, 1.967, -10.075], [-5.803, 9.609, -8.916], [-9.609, 9.568, -8.886], [-1.852, 5.708, -8.831], [-5.71, 5.844, -8.798], [-2.025, 1.979, -8.795], [-1.89, 7.7, -7.518], [-9.627, 7.67, -7.512], [1.903, 3.824, -7.529], [-5.757, 7.743, -7.458], [-1.896, 3.849, -7.41], [3.834, 3.851, -6.146], [-3.816, 7.705, -6.129], [-7.701, 7.691, -6.128], [0.031, 3.832, -6.099], [-3.851, 3.852, -6.11], [0.0, 1.923, -4.76], [-7.693, 5.77, -4.76], [-7.693, 9.616, -4.76], [0.0, 5.77, -4.76], [-3.846, 5.77, -4.76], [-5.77, 9.616, -3.4], [-1.923, 5.77, -3.4], [-5.77, 5.77, -3.4], [1.923, 1.923, -3.4], [-1.923, 1.923, -3.4], [-9.616, 7.693, -2.04], [-1.923, 7.693, -2.04], [-5.77, 7.693, -2.04], [1.923, 3.846, -2.04], [-1.923, 3.846, -2.04], [-3.846, 7.693, -0.68], [0.0, 3.846, -0.68], [-3.846, 3.846, -0.68], [-7.693, 7.693, -0.68], [3.846, 3.846, -0.68], [-7.693, 5.77, 0.68], [0.0, 5.77, 0.68], [-3.846, 5.77, 0.68], [-7.693, 9.616, 0.68], [0.0, 1.923, 0.68], [-1.923, 5.77, 2.04], [1.923, 1.923, 2.04], [-1.923, 1.923, 2.04], [-5.77, 5.77, 2.04], [-5.77, 9.616, 2.04], [-1.923, 7.693, 3.4], [1.923, 3.846, 3.4], [-1.923, 3.846, 3.4], [-5.77, 7.693, 3.4], [-9.616, 7.693, 3.4], [0.0, 3.846, 4.76], [-7.693, 7.693, 4.76], [3.846, 3.846, 4.76], [-3.846, 3.846, 4.76], [-3.846, 7.693, 4.76], [-0.022, 5.779, 6.135], [-7.667, 9.608, 6.098], [0.0, 1.929, 6.092], [-3.856, 5.758, 6.137], [-7.67, 5.771, 6.134], [-1.909, 1.945, 7.447], [-9.6, 9.625, 7.408], [-5.76, 9.535, 7.467], [-1.948, 5.786, 7.515], [-5.766, 5.724, 7.532], [-9.604, 7.685, 8.713], [1.951, 3.86, 8.784], [-1.908, 3.843, 8.863], [-5.633, 7.643, 8.91], [-2.036, 7.675, 8.956], [0.053, 0.175, 10.092], [-7.726, 7.732, 10.074], [0.076, 4.036, 10.166], [-3.861, 3.866, 10.173], [-3.84, 7.745, 10.552], [-5.957, 9.599, 11.088], [-9.486, 9.708, 11.292], [-1.762, 2.008, 11.453], [-5.544, 5.805, 11.712], [-2.035, 5.711, 11.794], [-11.373, 7.668, 12.399], [-7.849, 7.444, 12.355], [-3.864, 3.695, 12.431], [0.282, 3.902, 12.443], [-9.633, 7.431, 13.914], [-0.339, 5.448, 14.016], [-3.568, 5.817, 13.993], [2.386, 4.222, 13.938], [-4.631, 8.549, 14.012], [-6.563, 6.681, 14.078], [-2.161, 3.38, 14.362], [-7.732, 9.408, 14.246], [0.663, 2.136, 14.352], [-5.547, 3.993, 14.371], [-0.809, 2.765, 16.487], [-9.297, 9.708, 16.436], [-3.871, 3.619, 16.406], [-3.174, 8.274, 16.371], [-6.197, 8.998, 16.328], [1.078, 4.709, 16.44], [-11.236, 7.755, 16.545], [-1.972, 5.568, 16.47], [-5.031, 6.335, 16.386], [-8.134, 7.077, 16.382], [2.641, 4.34, 18.741], [-9.679, 7.466, 18.708], [-0.444, 5.113, 18.67], [-3.498, 5.945, 18.615], [-6.595, 6.714, 18.574], [0.726, 2.405, 18.737], [-7.745, 9.381, 18.712], [-2.363, 3.183, 18.605], [-5.432, 4.014, 18.583], [-4.7, 8.659, 18.562]]}}, {"contact_face": "(111)", "contact_strains_percent": [2.2, -1.6], "area_angstrom2": 88.8, "formula": "Ru34Sc32Si101", "electron_barrier_eV": 0.35, "hole_barrier_eV": 0.76, "interface_energy_J_per_m2": -0.37, "rough_electron_barriers_at_the_semiconductors_upper_and_lower_faces_from_the_field_in_its_middle_eV": [0.52, 0.19], "depth_of_the_deepest_atom_whose_bonding_differs_from_the_bulks_angstrom": 5.4, "k_mesh": [4, 2, 1], "largest_force_eV_per_angstrom": 0.096, "relaxation_settled": true, "thickest_mixed_layer_angstrom": 2.5, "contact_atoms": 66, "contact_atoms_over_3.6_angstrom_from_the_semiconductors": 34, "structure_from_the_learned_potential": {"lattice_angstrom": [[-7.693, 0.0, 0.0], [-3.846, -11.539, 0.0], [2.372, 3.283, 34.519]], "species": ["Sc", "Sc", "Sc", "Sc", "Sc", "Ru", "Ru", "Ru", "Ru", "Ru", "Sc", "Sc", "Sc", "Sc", "Sc", "Ru", "Ru", "Ru", "Si", "Si", "Si", "Si", "Si", "Ru", "Ru", "Si", "Si", "Si", "Si", "Si", "Si", "Sc", "Si", "Si", "Si", "Si", "Si", "Si", "Si", "Si", "Si", "Si", "Si", "Si", "Si", "Si", "Si", "Si", "Si", "Si", "Si", "Si", "Si", "Si", "Si", "Si", "Si", "Si", "Si", "Si", "Si", "Si", "Si", "Si", "Si", "Si", "Si", "Si", "Si", "Si", "Si", "Si", "Si", "Si", "Si", "Si", "Si", "Si", "Si", "Si", "Si", "Si", "Si", "Si", "Si", "Si", "Si", "Si", "Si", "Si", "Si", "Si", "Si", "Si", "Si", "Si", "Si", "Si", "Si", "Si", "Si", "Si", "Si", "Si", "Si", "Si", "Si", "Si", "Si", "Si", "Si", "Si", "Si", "Si", "Si", "Si", "Sc", "Si", "Si", "Si", "Si", "Si", "Ru", "Ru", "Ru", "Ru", "Si", "Sc", "Sc", "Sc", "Sc", "Sc", "Ru", "Ru", "Ru", "Ru", "Ru", "Sc", "Sc", "Sc", "Sc", "Sc", "Ru", "Ru", "Ru", "Ru", "Ru", "Sc", "Sc", "Sc", "Sc", "Sc", "Ru", "Ru", "Ru", "Ru", "Ru", "Sc", "Sc", "Sc", "Sc", "Sc", "Ru", "Ru", "Ru", "Ru", "Ru"], "cartesian_positions_angstrom": [[-2.876, -3.757, -13.823], [-10.446, -8.394, -13.777], [-6.631, -1.457, -13.725], [-6.61, -6.091, -13.698], [-6.683, -10.638, -13.668], [-7.907, -3.769, -12.87], [-4.118, -10.756, -12.807], [-7.886, -8.354, -12.712], [-4.177, -1.395, -12.635], [-4.146, -6.053, -12.648], [-9.312, -5.944, -12.07], [-1.639, -1.579, -12.032], [-5.029, -8.374, -11.731], [-9.299, -10.528, -11.645], [-5.288, -3.759, -11.632], [-6.871, -1.578, -10.836], [-7.066, -6.018, -10.74], [-6.536, -10.672, -10.689], [-4.161, -11.071, -10.568], [-7.951, -3.7, -10.587], [-7.478, -8.43, -10.482], [-3.952, -1.286, -10.308], [-3.713, -5.851, -10.266], [-9.618, -7.774, -9.92], [-2.494, -3.518, -9.869], [-1.547, -1.36, -9.309], [-8.996, -5.597, -9.236], [-10.672, -9.656, -9.01], [-5.655, -5.753, -8.882], [-5.706, -1.939, -8.833], [-5.358, -9.669, -8.756], [-7.97, -9.671, -8.108], [-9.678, -7.375, -7.586], [-1.92, -3.965, -7.596], [-5.951, -0.012, -7.519], [-5.743, -7.657, -7.504], [-1.881, -0.024, -7.389], [-5.699, -3.864, -7.473], [-7.726, -7.658, -6.168], [-7.684, -3.831, -6.187], [-3.839, -7.671, -6.127], [-3.795, -3.869, -6.129], [-3.927, -0.023, -6.129], [-0.02, -0.011, -6.017], [-7.693, -5.77, -4.76], [-7.693, -1.923, -4.76], [-3.846, -5.77, -4.76], [-3.846, -1.923, -4.76], [-7.693, -9.616, -4.76], [-3.846, -9.616, -4.76], [-5.77, -9.616, -3.4], [-5.77, -5.77, -3.4], [-9.616, -9.616, -3.4], [-1.923, -5.77, -3.4], [-1.923, -1.923, -3.4], [-5.77, -1.923, -3.4], [-5.77, -7.693, -2.04], [-5.77, -3.846, -2.04], [-9.616, -7.693, -2.04], [-1.923, -3.846, -2.04], [-1.923, 0.0, -2.04], [-5.77, 0.0, -2.04], [0.0, 0.0, -0.68], [-3.846, -7.693, -0.68], [-3.846, 0.0, -0.68], [-7.693, -7.693, -0.68], [-7.693, -3.846, -0.68], [-3.846, -3.846, -0.68], [-3.846, -9.616, 0.68], [-3.846, -5.77, 0.68], [-7.693, -9.616, 0.68], [-7.693, -5.77, 0.68], [-7.693, -1.923, 0.68], [-3.846, -1.923, 0.68], [-5.77, -1.923, 2.04], [-9.616, -9.616, 2.04], [-1.923, -1.923, 2.04], [-5.77, -9.616, 2.04], [-5.77, -5.77, 2.04], [-1.923, -5.77, 2.04], [-5.77, 0.0, 3.4], [-9.616, -7.693, 3.4], [-1.923, 0.0, 3.4], [-5.77, -7.693, 3.4], [-5.77, -3.846, 3.4], [-1.923, -3.846, 3.4], [-3.846, -3.846, 4.76], [-3.846, 0.0, 4.76], [-7.693, -3.846, 4.76], [0.0, 0.0, 4.76], [-3.846, -7.693, 4.76], [-7.693, -7.693, 4.76], [-3.84, -1.916, 6.156], [-7.746, -9.619, 6.048], [-7.702, -1.913, 6.156], [-3.819, -9.617, 6.05], [-3.822, -5.78, 6.161], [-7.711, -5.773, 6.183], [-5.786, -9.682, 7.264], [-9.631, -9.62, 7.432], [-5.75, -5.833, 7.528], [-5.769, -1.89, 7.539], [-1.925, -1.852, 7.55], [-1.934, -5.754, 7.611], [-5.839, -7.961, 8.766], [-5.838, -11.382, 8.827], [-9.678, -7.776, 8.887], [-9.699, -11.476, 8.883], [-5.716, -3.83, 8.901], [-1.847, -3.74, 8.931], [-7.788, -10.934, 10.152], [-7.79, -8.365, 10.189], [-3.884, -8.346, 10.202], [-3.94, -11.056, 10.221], [-7.649, -4.02, 10.347], [-3.722, -3.801, 10.385], [-5.435, -5.97, 10.464], [-6.963, -2.321, 11.833], [-2.792, -5.529, 11.906], [-2.688, -0.224, 11.998], [-10.611, -9.659, 12.072], [-6.815, -7.405, 12.192], [-8.023, -9.671, 12.262], [-8.045, -5.231, 12.335], [-4.231, -7.408, 12.426], [-0.372, -0.344, 12.441], [-4.409, -2.718, 12.446], [-5.465, -0.361, 13.359], [-1.671, -2.83, 13.283], [-9.316, -7.462, 13.461], [-5.473, -9.642, 13.5], [-5.514, -5.14, 13.516], [-6.75, -2.761, 14.136], [-2.938, -5.106, 14.23], [-2.94, -0.49, 14.26], [-10.601, -9.708, 14.361], [-6.77, -7.422, 14.45], [-8.098, -5.084, 15.287], [-0.364, -0.501, 15.294], [-8.052, -9.727, 15.374], [-4.193, -7.394, 15.386], [-4.21, -2.786, 15.304], [-5.498, -0.501, 16.13], [-5.505, -9.729, 16.209], [-9.35, -7.401, 16.204], [-5.514, -5.083, 16.158], [-1.66, -2.794, 16.072], [-2.952, -5.083, 17.149], [-6.803, -2.8, 17.104], [-2.947, -0.496, 17.151], [-10.658, -9.728, 17.17], [-6.808, -7.389, 17.214], [-4.238, -2.797, 18.04], [-0.413, -0.505, 18.025], [-8.1, -9.721, 18.067], [-4.253, -7.397, 18.083], [-8.093, -5.087, 18.038], [-9.403, -7.396, 18.945], [-5.508, -5.094, 18.955], [-1.703, -2.806, 18.916], [-5.532, -0.501, 18.907], [-5.563, -9.696, 18.961], [-2.949, -5.098, 20.001], [-6.836, -2.792, 19.86], [-2.99, -0.486, 19.986], [-10.714, -9.725, 19.888], [-6.847, -7.387, 19.998]]}, "structure_relaxed_in_r2scan": {"lattice_angstrom": [[-7.693, 0.0, 0.0], [-3.846, -11.539, 0.0], [2.404, 3.255, 34.536]], "species": ["Sc", "Sc", "Sc", "Sc", "Sc", "Ru", "Ru", "Ru", "Ru", "Ru", "Sc", "Sc", "Sc", "Sc", "Sc", "Ru", "Ru", "Ru", "Si", "Si", "Si", "Si", "Si", "Ru", "Ru", "Si", "Si", "Si", "Si", "Si", "Si", "Sc", "Si", "Si", "Si", "Si", "Si", "Si", "Si", "Si", "Si", "Si", "Si", "Si", "Si", "Si", "Si", "Si", "Si", "Si", "Si", "Si", "Si", "Si", "Si", "Si", "Si", "Si", "Si", "Si", "Si", "Si", "Si", "Si", "Si", "Si", "Si", "Si", "Si", "Si", "Si", "Si", "Si", "Si", "Si", "Si", "Si", "Si", "Si", "Si", "Si", "Si", "Si", "Si", "Si", "Si", "Si", "Si", "Si", "Si", "Si", "Si", "Si", "Si", "Si", "Si", "Si", "Si", "Si", "Si", "Si", "Si", "Si", "Si", "Si", "Si", "Si", "Si", "Si", "Si", "Si", "Si", "Si", "Si", "Si", "Si", "Sc", "Si", "Si", "Si", "Si", "Si", "Ru", "Ru", "Ru", "Ru", "Si", "Sc", "Sc", "Sc", "Sc", "Sc", "Ru", "Ru", "Ru", "Ru", "Ru", "Sc", "Sc", "Sc", "Sc", "Sc", "Ru", "Ru", "Ru", "Ru", "Ru", "Sc", "Sc", "Sc", "Sc", "Sc", "Ru", "Ru", "Ru", "Ru", "Ru", "Sc", "Sc", "Sc", "Sc", "Sc", "Ru", "Ru", "Ru", "Ru", "Ru"], "cartesian_positions_angstrom": [[-2.897, -3.754, -13.821], [-10.474, -8.356, -13.794], [-6.65, -1.447, -13.741], [-6.622, -6.064, -13.715], [-6.688, -10.624, -13.687], [-7.926, -3.767, -12.902], [-4.11, -10.705, -12.817], [-7.894, -8.319, -12.781], [-4.205, -1.389, -12.673], [-4.181, -6.025, -12.66], [-9.341, -5.943, -12.078], [-1.649, -1.556, -12.073], [-5.038, -8.338, -11.74], [-9.309, -10.522, -11.669], [-5.335, -3.768, -11.641], [-6.873, -1.58, -10.848], [-7.093, -6.05, -10.741], [-6.506, -10.674, -10.658], [-4.134, -11.069, -10.576], [-7.985, -3.681, -10.614], [-7.499, -8.463, -10.552], [-3.934, -1.308, -10.345], [-3.734, -5.854, -10.268], [-9.598, -7.791, -9.872], [-2.501, -3.528, -9.808], [-1.522, -1.377, -9.356], [-8.996, -5.594, -9.292], [-10.642, -9.684, -8.975], [-5.669, -5.769, -8.894], [-5.677, -1.962, -8.866], [-5.309, -9.649, -8.749], [-7.937, -9.628, -8.133], [-9.683, -7.334, -7.575], [-1.935, -4.026, -7.565], [-5.925, -0.035, -7.524], [-5.734, -7.633, -7.486], [-1.872, -0.029, -7.435], [-5.709, -3.872, -7.502], [-7.732, -7.654, -6.153], [-7.685, -3.842, -6.192], [-3.831, -7.675, -6.12], [-3.821, -3.871, -6.132], [-3.906, -0.024, -6.14], [-0.017, -0.011, -6.03], [-7.693, -5.77, -4.76], [-7.693, -1.923, -4.76], [-3.846, -5.77, -4.76], [-3.846, -1.923, -4.76], [-7.693, -9.616, -4.76], [-3.846, -9.616, -4.76], [-5.77, -9.616, -3.4], [-5.77, -5.77, -3.4], [-9.616, -9.616, -3.4], [-1.923, -5.77, -3.4], [-1.923, -1.923, -3.4], [-5.77, -1.923, -3.4], [-5.77, -7.693, -2.04], [-5.77, -3.846, -2.04], [-9.616, -7.693, -2.04], [-1.923, -3.846, -2.04], [-1.923, 0.0, -2.04], [-5.77, 0.0, -2.04], [0.0, 0.0, -0.68], [-3.846, -7.693, -0.68], [-3.846, 0.0, -0.68], [-7.693, -7.693, -0.68], [-7.693, -3.846, -0.68], [-3.846, -3.846, -0.68], [-3.846, -9.616, 0.68], [-3.846, -5.77, 0.68], [-7.693, -9.616, 0.68], [-7.693, -5.77, 0.68], [-7.693, -1.923, 0.68], [-3.846, -1.923, 0.68], [-5.77, -1.923, 2.04], [-9.616, -9.616, 2.04], [-1.923, -1.923, 2.04], [-5.77, -9.616, 2.04], [-5.77, -5.77, 2.04], [-1.923, -5.77, 2.04], [-5.77, 0.0, 3.4], [-9.616, -7.693, 3.4], [-1.923, 0.0, 3.4], [-5.77, -7.693, 3.4], [-5.77, -3.846, 3.4], [-1.923, -3.846, 3.4], [-3.846, -3.846, 4.76], [-3.846, 0.0, 4.76], [-7.693, -3.846, 4.76], [0.0, 0.0, 4.76], [-3.846, -7.693, 4.76], [-7.693, -7.693, 4.76], [-3.844, -1.916, 6.153], [-7.752, -9.617, 6.051], [-7.7, -1.913, 6.151], [-3.814, -9.616, 6.045], [-3.815, -5.784, 6.159], [-7.715, -5.767, 6.184], [-5.781, -9.691, 7.26], [-9.634, -9.615, 7.437], [-5.745, -5.82, 7.522], [-5.772, -1.882, 7.537], [-1.926, -1.858, 7.543], [-1.935, -5.745, 7.621], [-5.84, -7.959, 8.758], [-5.829, -11.394, 8.826], [-9.686, -7.769, 8.895], [-9.712, -11.47, 8.887], [-5.719, -3.819, 8.897], [-1.857, -3.729, 8.95], [-7.78, -10.887, 10.111], [-7.786, -8.403, 10.165], [-3.901, -8.365, 10.203], [-3.944, -11.005, 10.211], [-7.645, -4.007, 10.362], [-3.756, -3.769, 10.412], [-5.456, -5.97, 10.465], [-6.987, -2.245, 11.773], [-2.829, -5.513, 11.914], [-2.67, -0.126, 11.992], [-10.63, -9.656, 12.115], [-6.83, -7.432, 12.191], [-8.04, -9.666, 12.274], [-8.067, -5.28, 12.31], [-4.23, -7.423, 12.428], [-0.372, -0.296, 12.432], [-4.441, -2.756, 12.539], [-5.466, -0.338, 13.372], [-1.648, -2.84, 13.308], [-9.334, -7.464, 13.459], [-5.478, -9.621, 13.497], [-5.541, -5.191, 13.508], [-6.72, -2.778, 14.09], [-2.946, -5.093, 14.252], [-2.944, -0.52, 14.248], [-10.601, -9.707, 14.413], [-6.782, -7.426, 14.467], [-8.096, -5.095, 15.288], [-0.361, -0.492, 15.298], [-8.042, -9.73, 15.387], [-4.19, -7.392, 15.4], [-4.2, -2.811, 15.317], [-5.479, -0.499, 16.117], [-5.49, -9.722, 16.2], [-9.335, -7.415, 16.194], [-5.507, -5.104, 16.157], [-1.637, -2.798, 16.073], [-2.934, -5.08, 17.158], [-6.79, -2.81, 17.098], [-2.93, -0.503, 17.138], [-10.646, -9.73, 17.186], [-6.799, -7.408, 17.22], [-4.222, -2.8, 18.036], [-0.389, -0.508, 18.021], [-8.085, -9.732, 18.076], [-4.244, -7.401, 18.097], [-8.081, -5.09, 18.041], [-9.385, -7.402, 18.943], [-5.506, -5.093, 18.945], [-1.683, -2.798, 18.915], [-5.512, -0.52, 18.9], [-5.548, -9.709, 18.964], [-2.944, -5.109, 19.99], [-6.815, -2.791, 19.876], [-2.972, -0.497, 19.973], [-10.693, -9.739, 19.899], [-6.833, -7.39, 20.016]]}}], "notes_on_the_results": {"notes": ["the chemical potentials given are in the middle of the range that the two crystals allow; the search could add or remove atoms at those, as if from a reservoir, and the interface energy includes what that gained; had the two crystals been their only source, with pure elements left over, the same cells would give about −0.2 J/m², or less if those elements reacted in turn", "at electron barriers under 0.11 eV the Fermi level is inside r²SCAN's own conduction band, whose electrons may hold the barrier up", "in all of its cells the two crystals have mixed, so the interface isn't abrupt: the barrier there is that of the mixed layer found, and not of the contact's own crystal and face, and the interface energy includes the heat of that reaction, as far as this thin cell and short search let it go"]}, "run_times": ["structure search with the learned potential PET-MAD, 6 runs (148 to 174 atoms): 518 to 1,153 s each on 16 vCPUs (AMD EPYC).", "r²SCAN relaxation in our DFT code, 2 runs (148 to 167 atoms): 217 to 253 s each on 16 vCPUs (AMD EPYC).", "r²SCAN single point in our DFT code (148 atoms): 406 s on 16 vCPUs (AMD EPYC).", "r²SCAN single point in our DFT code (167 atoms): 221 s on 16 vCPUs (Intel Xeon)."]}